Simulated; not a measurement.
{"formula": "MgZn14Ga", "space_group": "Amm2", "property": "optical response and colour of a metal", "method": {"name": "r²SCAN", "program": "dft", "known_error": "In our tests on 21 metals, its reflectance near 633 nm missed the measured one by 4 percentage points in the median, but by 19 to 28 in copper, TiN and AuAl₂, and in an earlier test by 38 in VN."}, "notes": ["The spectrum is that of independent particles, without local fields or spin–orbit coupling. The free electrons' damping isn't calculated, but taken as 0.1 eV. The transitions between bands are smeared by 0.1 eV, and their lifetimes, which would smooth peaks and dips, are left out.", "A reflectance is a flat surface's at normal incidence, and the colour is that of its mirror reflection in daylight. They and ε are means over polarisations. The film is free-standing and has that mean ε, and the sunlight is AM1.5G. The sphere is far smaller than the wavelength, and a value for a range is a mean over photon energy.", "The lowest plasmon is taken as the first energy at which ε₁ rises through zero with an ε₂ under 2, or under 5 if that zero is sharp. The strongest peak of energy loss can lie far higher. Over 8 eV ε₁ often grazes zero, so the plasmon can be many eV wide, and another zero could have counted. Its energy hasn't been tested against measurement."], "values": {"unscreened_plasma_energy_of_free_electrons_eV": 7.55, "least_unscreened_plasma_energy_over_polarisations_eV": 6.66, "polarisation_of_plasmon_and_onset": "along a", "lowest_plasmon_eV": 12.74, "interband_onset_eV": null, "reflectance_percent": {"450 nm": 85, "550 nm": 83, "633 nm": 81, "650 nm": 81}, "permittivity_at_633_nm": {"ε1": -39, "ε2": 48}, "interband_ε2": {"0.5 eV": 82, "0.75 eV": 43, "1 eV": 50, "1.25 eV": 52, "1.5 eV": 62, "2 eV": 44, "3 eV": 9.9, "5 eV": 1.5}, "plasmonic_quality_−ε1/ε2_at_633_nm": 0.82, "colour_CIELAB": {"L*": 93, "a*": 0, "b*": -2, "C*": 2}, "sunlight_absorbed_by_an_opaque_piece_percent": 19, "daylight_through_a_10_nm_film_percent": 7, "width_of_hyperbolic_range_eV": 0.0, "absorption_of_a_small_sphere_in_water_um2_per_um3": {"400 to 700 nm": 4.2, "700 to 1350 nm": 2.1}, "mean_interband_ε2_from_800_to_2500_nm": 53}, "structure": {"cell": {"a": 9.731, "b": 5.303, "c": 9.24}, "sites": [["Mg", "2a", 0, 0, 0], ["Zn", "2b", 0.5, 0, 0.0069], ["Zn", "2b", 0.5, 0, 0.5074], ["Zn", "4c", 0.2533, 0, 0.1745], ["Zn", "4c", 0.2532, 0, 0.6751], ["Zn", "4d", 0, 0.2484, 0.2505], ["Zn", "4e", 0.5, 0.2497, 0.7553], ["Zn", "8f", 0.2622, 0.2505, 0.9238], ["Ga", "2a", 0, 0, 0.4971]], "relaxed_in": "r²SCAN", "starting_structure": "a calculated one from the Alexandria database"}, "ground_state": {"method": "r²SCAN", "program": "dft", "energy_above_hull_meV_per_atom": 50, "magnetic_order": "none"}, "notes_on_the_results": {"notes": ["The free electrons' plasma energy is 7.55 eV (8.6 along a, 6.7 along b and 7.2 along c). The plasmon is given for light polarised along a, where the crystal conducts best. With the transitions between bands, the lowest plasmon lies at 12.74 eV, where that polarisation's ε₁ rises through zero and ε₂, with the free electrons' part, is 0.59.", "Up to 8 eV, the mean ε₂ of the transitions between bands has a local peak of 63 at 1.6 eV. For light polarised along a, the ε₂ of the transitions between bands is already over 1 at 0.3 eV, the lowest energy that is looked at, so no onset is given. A clear window, in which it stays under 1 just above the plasmon, is looked for only where the plasmon lies under 5 eV.", "At 633 nm, depending on the polarisation, it reflects 85% along a, 78% along b and 81% along c, a contrast of 7 points.", "Between 0.5 and 5 eV, a small sphere of it in water absorbs with its most prominent peak at 1.10 eV, where its cross-section for each volume is 2.6 μm² per μm³ and ε is −2.7 + 26i for the polarisation that absorbs most. By 5 eV that cross-section has risen further, to 49. The sphere's plasmon needs ε₁ near −3.5 and a small ε₂.", "From 1.12 eV to 1.68 eV, ε₁ is negative for one polarisation and positive for another. But to count as hyperbolic it has to be larger in size than ε₂ in both, and no such range is 0.05 eV wide. Within that stretch it comes nearest at 1.28 eV, where ε is −60 + 65i along a, 19 + 41i along b and 0.37 + 63i along c."]}, "run_times": {"this_property": ["r²SCAN single point with independent-particle optics (16 atoms, 256 k-points, 173 bands, k·p interpolation between the k-points): 7.3 min on 4 vCPUs (Intel Xeon)."]}}